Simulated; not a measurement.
{"formula": "Bi2Ge3O9", "space_group": "P6_3/m", "property": "the elastic constants, and the bulk, shear and Young's moduli", "method": {"name": "small strains, starting from the crystal as relaxed in revPBE", "program": "our DFT code", "run_in": "revPBE", "as_run": ["Our DFT code strained the relaxed crystal, in revPBE."], "in_general": "The cell is strained slightly along each independent direction, its atoms are relaxed, and the elastic constants are read from the stresses, in the ground state's own method and magnetic order. The moduli are Hill's means for a dense polycrystal at 0 K. They say how a perfect crystal gives at first, and nothing of when it yields or breaks. Our DFT code, VASP or ABINIT gives the forces and stresses, and our own scripts fit the constants to them. Outside our DFT code they also relax the atoms, and they correct VASP's stress for its cutoff."}, "notes": ["Our DFT code strained the relaxed crystal, in revPBE."], "structure": {"cell": {"a": 7.227, "c": 10.394}, "sites": [["Bi", "4f", "1/3", "2/3", 0.007], ["Ge", "6h", 0.2845, 0.0674, 0.25], ["O", "6h", 0.0611, 0.7991, 0.25], ["O", "12i", 0.0757, 0.6527, 0.6078]], "relaxed_in": "revPBE", "starting_structure": "a measured one from the Crystallography Open Database"}, "values": {"bulk_modulus_in_GPa": 24, "shear_modulus_in_GPa": 23, "Young's_modulus_in_GPa": 53}, "notes_on_the_results": {"notes": ["Elastic constants in GPa (atoms relaxed under strains of about 1%, x along a and y in the plane of a and b): C₁₁ = 67.5, C₁₂ = 1.3, C₁₃ = 9.5, C₃₃ = 45.3, C₄₄ = 17.7.", "A polycrystal, by Hill's mean: bulk modulus 24.4 GPa, shear modulus 23.4 GPa, Young's modulus 53.1 GPa, Poisson's ratio 0.14."]}, "run_times": {"this_calculation": ["Our DFT code, revPBE relaxation in a fixed cell for the elastic constants, 5 runs (28 atoms, 48 k-points): from 4 s (1 step) to 35 s (5 steps) on 16 vCPUs, summing to 95 s."]}}